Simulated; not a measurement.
{"material": "amorphous Si₀.₈Sc₀.₂O₁.₉ on Si", "family": "amorphous insulators on silicon, germanium and other cubic channels", "design": {"channel": "Si", "host": "Si", "guest": "Sc", "share": 0.2, "nitrogen": 0}, "what": "band alignment of amorphous Si₀.₈Sc₀.₂O₁.₉ and Si(001), as the mean of 10 stacks", "method": "A stack is periodic, with two abrupt interfaces on Si(001), and has no native oxide, interlayer, hydrogen or fixed charge. The insulator has just enough extra anions to take the electrons of the faces' cut bonds. The insulator was melted and quenched between the faces by the learned potential PET-MAD, with every mass set to 25 u, under restraints that keep the channel whole, its back bonds free of anions, the anions apart and the film unpolarised. Then r²SCAN relaxed it for up to about eight steps at one k-point, with the channel's inner planes held, and lined up the two sides by the potentials at their atoms. The insulator's edges are medians over 6 cells of the glass alone, which PET-MAD quenched and r²SCAN relaxed. They are from PBE0 with 1/ε∞ of exact exchange, in one snapshot of PET-MAD's zero-point and 300 K vibrations. The channel's edges are HSE06's at r²SCAN's lattice, with the valence edge raised as spin–orbit coupling raises r²SCAN's. The code is our DFT code, but for the channel's lattice and spin–orbit shift and the glass's ε∞, which are VASP's. The optical permittivity is from r²SCAN in VASP.", "check_against_measurements": {"summary": "This method failed its check, against internal photoemission from one group on 12 channels and photoemission from seven groups on silicon. Between channels, a change in the insulator's conduction edge over the channel's valence edge was 0.68 eV off (root mean square), where 0.5 was allowed and predicting no change gives 0.70. A change of insulator was 0.69 eV off for electrons, against 0.64, and 0.87 for holes, against 0.92. Without silica, both were about twice as far off as predicting no change. Against internal photoemission, the conduction edges of insulators other than silica lay 0.5 eV too low on silicon, on average, and 0.5 eV too high on germanium. Barriers for holes were 0.7 eV too high on average, and Al₂O₃'s and HfO₂'s on silicon 0.9 to 2.3 eV too high. Nine of the alloy channels weren't compared, SiGe among them. The channel's gap, which the barrier for electrons subtracts, is unchecked, as are the density, the permittivity and the bonds.", "properties": {}}, "caveats": ["The potential feels no long-range field, and it sets where the ions near the interface end up, and so the interface's dipole. Melting eight pairs again in r²SCAN moved their mean barriers by up to 0.7 eV, and the standard errors leave that out.", "A stack has a gap if r²SCAN gives it over 0.3 eV at its one k-point. The others are averaged in, and the mean is unsound if they are the majority.", "By our own rule, a cell is partly crystallised if its cations' strongest Bragg peak is over half a perfect crystal's. Glassy ones have 0.15 to 0.4 of it, and some lie between.", "The hybrid's gaps of these glasses can miss those of real films by about 2 eV either way. Silica's is 9.9 eV against a measured 8.9 (Afanas'ev and Stesmans, 2000)."], "against_photoemission": "This very pair wasn't compared. In the check's SiO₂ on Si, the insulator's conduction edge over the channel's valence edge is 0.11 eV below the median of 3 series of measurements (whose values span 0.2 eV), and the barrier for holes is 1.13 eV above the median of 5 series of measurements (whose values span 0.5 eV). This design may miss by another amount.", "percent_of_stacks_with_a_gap": 100.0, "channel_gap_ev": 1.117, "values": {"electron_barrier_ev": 2.913, "hole_barrier_ev": 5.023, "insulator_gap_ev": 9.053, "density_g_cm3": 2.397, "optical_permittivity": 2.375}, "standard_errors_of_sampling": {"electron_barrier_ev": 0.271, "hole_barrier_ev": 0.249, "insulator_gap_ev": 0.151, "density_g_cm3": 0.025, "optical_permittivity": 0.021}, "standard_deviation_between_stacks_ev": 0.694, "with_the_glass_edges_from": {"r2scan": {"electron_barrier_ev": 1.237, "hole_barrier_ev": 2.865}, "hse06": {"electron_barrier_ev": 1.777, "hole_barrier_ev": 3.679}, "dielectric_dependent_pbe0_at_rest": {"electron_barrier_ev": 2.604, "hole_barrier_ev": 5.228}}, "partly_crystallised_but_counted_with_the_rest": {"stacks": "0 of 10", "cells_of_the_glass": "0 of 6"}, "definitions": "The barrier for holes is the channel's valence edge less the insulator's, and that for electrons is the insulator's conduction edge less the channel's. By our own rule, the glass's valence edge passes over one filled level for every 20 anions, which in oxides usually puts it 0.2 to 0.7 eV under the highest, and with nitrogen can put it further. Its conduction edge passes over up to as many empty levels that are spread over fewer than ten atoms.", "run_times": ["r²SCAN and HSE06 on the channel's crystal in our DFT code (8 atoms): 26 s on 16 vCPUs (Intel Xeon).", "melt, quench and vibrations of the glass with PET-MAD, 6 runs (116 atoms): 1,742 to 3,213 s each on 4 vCPUs (AMD EPYC, Intel Xeon).", "r²SCAN relaxation of the glass in our DFT code, 6 runs (116 atoms): 104 to 599 s each on 16 vCPUs (AMD EPYC, Intel Xeon).", "levels of the glass in our DFT code, once with HSE06 and twice with dielectric-dependent PBE0, 6 runs (116 atoms): 260 to 508 s each on 16 vCPUs (AMD EPYC, Intel Xeon).", "melt and quench of the insulator on the channel with PET-MAD, 10 runs (220 atoms): 577 to 1,751 s each on 16 vCPUs (AMD EPYC, Intel Xeon).", "r²SCAN relaxation of the stack in our DFT code, 10 runs (220 atoms): 93 to 541 s each on 16 vCPUs (AMD EPYC, Intel Xeon)."]}